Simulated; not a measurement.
{"formula": "Ca4SeS3", "space_group": "P4/mmm", "property": "spin–orbit splittings at the band edges", "method": {"name": "r²SCAN with spin–orbit coupling", "program": "dft", "known_error": "In our tests on 11 semiconductors with no atom heavier than tellurium, r²SCAN's split-off energies were typically 5% under the measured ones (in Carrier and Wei, arXiv:cond-mat/0403409), while its gaps are usually too narrow, and its spin splittings have had only one test against measurement (Sakano et al., arXiv:1205.3005)."}, "notes": ["The bands, and so the gap, were made self-consistent with spin–orbit coupling, with no atom moved.", "The crystal has an inversion, which with time reversal keeps every level twofold, so no band's spins are split.", "The remaining notes are on the crystal's structure and ground state.", "The gap in r²SCAN is typically 20 to 30% too narrow, by our tests."], "values": {"r²SCAN_gap_without_the_coupling_eV": 2.67, "r²SCAN_gap_with_the_coupling_eV": 2.59, "valence_top_at": "Γ", "conduction_bottom_at": "Γ", "valence_split_off_energy_eV": 0.21, "valence_spin_splitting_meV": 0, "valence_spin_splitting_coefficient_α_eV_Å": 0, "conduction_spin_splitting_meV": 0, "conduction_spin_splitting_coefficient_α_eV_Å": 0}, "structure": {"cell": {"a": 4.073, "c": 11.509}, "sites": [["Ca", "1a", 0, 0, 0], ["Ca", "1b", 0, 0, 0.5], ["Ca", "2h", 0.5, 0.5, 0.2552], ["Se", "1c", 0.5, 0.5, 0], ["S", "1d", 0.5, 0.5, 0.5], ["S", "2g", 0, 0, 0.2524]], "relaxed_in": "r²SCAN", "starting_structure": "a calculated one from the Open Quantum Materials Database"}, "ground_state": {"method": "r²SCAN", "program": "dft", "energy_above_hull_meV_per_atom": 10, "magnetic_order": "none"}, "notes_on_the_results": {"notes": ["Without the coupling, the valence edge at Γ has three levels within 51 meV. With it, the second pair of levels there lies 56 meV lower than the first, and the third 242 meV lower. That fits one threefold level which the crystal field has split, with a split-off energy of 210 meV, though the levels' orbitals weren't examined.", "Without the coupling, the conduction edge isn't a threefold level that lies clear of the other bands, so it gets no split-off energy."]}, "run_times": {"this_property": ["r²SCAN+SOC single point with band energies (8 atoms, 50 k-points, with a search for the band edges over many further k-points): 10 s on 16 vCPUs (AMD EPYC)."]}}